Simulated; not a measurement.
{"formula": "BaZn3V2O8(OH)2", "space_group": "R-3m", "property": "phonon spectrum", "method": {"name": "harmonic phonons by finite displacements in r²SCAN", "program": "Our DFT code for the forces and phonopy 4.13 for the interpolation, with our own scripts for the force constants and sums", "known_error": "In our tests of r²SCAN, 11 of 136 crystals with a measured structure had an imaginary mode, and in 7 crystals whose lowest mode was at 20i to 73i cm⁻¹, VASP's lay within 9 cm⁻¹ of it."}, "notes": ["The force constants are from frozen waves at 4 distinct wavevectors, on a superlattice that is at least 11 Å across.", "The LO–TO splitting is from Born charges and ε∞ found by perturbation theory in our DFT code with r²SCAN.", "The optical frequencies at Γ are without the shift of the longitudinal modes.", "The zone's boundary is listed only where a wave doubles the cell.", "The dispersion's lines are in the reciprocal axes of the conventional cell, and run from Γ up to the wave that doubles the primitive cell. A point with * is interpolated, which is least sure for the lowest branches, and can make a real mode imaginary. At ζ = 0 the longitudinal modes have their shift for that direction.", "A negative frequency is an imaginary one.", "Wavevectors q are in the reciprocal axes of the conventional cell.", "The remaining notes are on the crystal's structure and ground state.", "In our tests on thirteen oxides of pentavalent V, the gap in r²SCAN was from 13% narrower than the measured one to 30% wider, and more often wider."], "caution": "Some of these results are doubtful; see the notes after them.", "structure": {"cell": {"a": 5.941, "c": 20.941}, "sites": [["Ba", "3a", 0, 0, 0], ["Zn", "9d", 0.5, 0, 0.5], ["V", "6c", 0, 0, 0.4121], ["O", "6c", 0, 0, 0.2102], ["O", "6c", 0, 0, 0.3326], ["O", "18h", 0.1607, 0.8393, 0.562], ["H", "6c", 0, 0, 0.2577]], "relaxed_in": "r²SCAN", "starting_structure": "a measured one from the Crystallography Open Database"}, "values": {"has_imaginary_modes": true, "most_imaginary_frequency_cm-1": -21, "most_imaginary_at": "Γ", "highest_frequency_cm-1": 3123, "optical_frequencies_at_gamma_cm-1": [-21, -21, 53, 84, 84, 115, 118, 118, 134, 134, 162, 162, 170, 170, 174, 187, 187, 192, 221, 256, 260, 318, 318, 350, 358, 358, 362, 362, 371, 371, 409, 481, 483, 483, 523, 523, 555, 734, 734, 737, 737, 787, 811, 908, 908, 1020, 1020, 1020, 1020, 3031, 3034], "highest_longitudinal_frequency_at_gamma_cm-1": 3123, "frequencies_at_zone_boundary_cm-1": {"q = (1/2, 0, 1/2)": [-18, 36, 71, 76, 76, 81, 88, 101, 123, 126, 136, 136, 143, 159, 166, 184, 185, 185, 193, 203, 218, 219, 258, 263, 327, 332, 333, 338, 357, 357, 381, 383, 395, 398, 467, 474, 474, 521, 534, 549, 719, 748, 768, 779, 799, 836, 909, 909, 1019, 1024, 1026, 1032, 3034, 3039], "q = (0, 0, 3/2)": [19, 19, 49, 49, 53, 84, 84, 90, 90, 109, 130, 152, 152, 162, 162, 163, 163, 194, 194, 207, 221, 227, 246, 256, 317, 317, 345, 345, 364, 364, 378, 378, 383, 399, 475, 482, 482, 523, 523, 556, 730, 730, 740, 740, 817, 820, 906, 977, 1020, 1020, 1020, 1020, 3050, 3115], "q = (0, 1/2, 1)": [29, 46, 74, 74, 81, 85, 93, 105, 114, 127, 136, 141, 143, 164, 167, 182, 183, 188, 198, 207, 215, 229, 258, 261, 322, 326, 337, 351, 362, 367, 368, 374, 374, 406, 463, 467, 471, 521, 532, 547, 719, 747, 778, 779, 805, 828, 908, 921, 1020, 1024, 1029, 1029, 3043, 3049]}, "dispersion_cm-1": {"(ζ, 0, 0)": {"ζ = 0": [-21, 0, 0, 0, 32, 53, 84, 84, 115, 118, 118, 134, 137, 162, 170, 170, 172, 174, 187, 192, 221, 251, 256, 260, 318, 318, 350, 358, 358, 362, 367, 371, 372, 409, 481, 483, 483, 523, 536, 555, 734, 734, 737, 787, 811, 837, 908, 908, 1020, 1020, 1020, 1033, 3031, 3034], "ζ = 3/4*": [-18, 45, 56, 69, 69, 79, 88, 98, 110, 112, 128, 137, 154, 156, 169, 177, 182, 191, 193, 194, 224, 236, 238, 261, 318, 332, 342, 351, 360, 365, 369, 371, 387, 391, 474, 476, 478, 522, 529, 552, 722, 745, 747, 777, 806, 824, 904, 946, 1019, 1022, 1023, 1028, 3037, 3074], "ζ = 3/2": [29, 46, 74, 74, 81, 85, 93, 105, 114, 127, 136, 141, 143, 164, 167, 182, 183, 188, 198, 207, 215, 229, 258, 261, 322, 326, 337, 351, 362, 367, 368, 374, 374, 406, 463, 467, 471, 521, 532, 547, 719, 747, 778, 779, 805, 828, 908, 921, 1020, 1024, 1029, 1029, 3043, 3049]}, "(ζ, ζ, 0)": {"ζ = 0": [-21, 0, 0, 0, 32, 53, 84, 84, 115, 118, 118, 134, 137, 162, 170, 170, 172, 174, 187, 192, 221, 251, 256, 260, 318, 318, 350, 358, 358, 362, 367, 371, 372, 409, 481, 483, 483, 523, 536, 555, 734, 734, 737, 787, 811, 837, 908, 908, 1020, 1020, 1020, 1033, 3031, 3034], "ζ = 1/3*": [22, 32, 65, 82, 94, 96, 98, 103, 118, 128, 134, 138, 143, 156, 162, 189, 191, 196, 198, 203, 204, 213, 259, 266, 325, 332, 340, 351, 354, 363, 367, 380, 389, 402, 465, 469, 474, 516, 538, 539, 733, 735, 780, 789, 805, 820, 903, 915, 1022, 1026, 1026, 1030, 3040, 3040], "ζ = 1/2": [29, 46, 74, 74, 81, 85, 93, 105, 114, 127, 136, 141, 143, 164, 167, 182, 183, 188, 198, 207, 215, 229, 258, 261, 322, 326, 337, 351, 362, 367, 368, 374, 374, 406, 463, 467, 471, 521, 532, 547, 719, 747, 778, 779, 805, 828, 908, 921, 1020, 1024, 1029, 1029, 3043, 3049]}, "(0, 0, ζ)": {"ζ = 0": [-21, -21, 0, 0, 0, 53, 84, 84, 118, 118, 128, 134, 134, 162, 162, 170, 170, 174, 187, 187, 221, 240, 256, 267, 318, 318, 358, 358, 362, 362, 367, 371, 371, 409, 481, 483, 483, 523, 523, 561, 734, 734, 737, 737, 811, 816, 908, 976, 1020, 1020, 1020, 1020, 3034, 3123], "ζ = 3/4*": [-5, -5, 32, 32, 53, 73, 82, 82, 105, 105, 128, 145, 145, 161, 161, 167, 167, 190, 191, 191, 221, 236, 256, 257, 318, 318, 351, 351, 363, 363, 374, 375, 375, 407, 477, 483, 483, 523, 523, 559, 732, 732, 739, 739, 814, 818, 907, 977, 1020, 1020, 1020, 1020, 3042, 3120], "ζ = 3/2": [19, 19, 49, 49, 53, 84, 84, 90, 90, 109, 130, 152, 152, 162, 162, 163, 163, 194, 194, 207, 221, 227, 246, 256, 317, 317, 345, 345, 364, 364, 378, 378, 383, 399, 475, 482, 482, 523, 523, 556, 730, 730, 740, 740, 817, 820, 906, 977, 1020, 1020, 1020, 1020, 3050, 3115]}}, "density_of_states": {"bin_width_cm-1": 200, "percent_of_modes": [35, 26, 12, 8, 7, 7, 0, 0, 0, 0, 0, 0, 0, 0, 0, 4], "percent_imaginary": 0.6}, "mean_frequency_cm-1": null, "zero_point_energy_meV_per_atom": null, "vibrational_entropy_J_per_K_mol_atoms": null, "isochoric_heat_capacity_J_per_K_mol_atoms": null}, "ground_state": {"method": "r²SCAN", "program": "our DFT code", "energy_above_hull_meV_per_atom": 0, "magnetic_order": "none"}, "notes_on_the_results": {"notes": ["There are imaginary modes at 2 of the 4 wavevectors that were calculated. The lowest calculated mode is 21i cm⁻¹ at Γ. It has 51% of its kinetic energy on Ba, 29% on O and 16% on Zn, and moves the atoms mostly perpendicular to c. O moves furthest. So the crystal would probably distort at 0 K, unless zero-point motion prevents it. Heat can make such a structure stable, which harmonic phonons can't show.", "The sums over the modes don't count as values, since they need every mode to be real. With every imaginary mode, which is 0.6% of all, taken as a real one of the same size, the sums over the zone give a mean frequency of 494 cm⁻¹, a zero-point energy of 91.9 meV per atom, and at 298 K an entropy of 21.3 and a heat capacity of 17.5 J/(K·mol of atoms). The lowest gap in the spectrum runs from 267 to 317 cm⁻¹."]}, "run_times": {"this_property": ["Our DFT code, r²SCAN single point (18 atoms, 128 k-points): 16 s on 4 vCPUs (AMD EPYC).", "Our DFT code, r²SCAN single point, 61 runs: from 11 s (18 atoms, 128 k-points) to 37 s (36 atoms, 64 k-points) on 16 vCPUs (AMD EPYC), summing to 22 min.", "Our DFT code, r²SCAN DFPT permittivity and Born charges with their ground state (18 atoms, 50 k-points, further k-points of its own for the field's response): 11 s on 16 vCPUs (AMD EPYC).", "phonopy, phonon spectrum and thermal properties from given force constants (18 atoms): 6 s on 4 vCPUs (AMD EPYC).", "phonopy, phonon density of states from given force constants (18 atoms): 3 s on 4 vCPUs (AMD EPYC).", "phonopy, phonon dispersion from given force constants (18 atoms): 2 s on 4 vCPUs (AMD EPYC).", "Together these used 6.0 vCPU-hours."]}}